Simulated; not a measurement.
{"formula": "MnAu4", "space_group": "I4/mmm", "property": "magnetic ground state among collinear orders", "method": {"name": "r²SCAN", "program": "dft", "known_error": "On metals of V to Ni other than oxides and halides in our tests, it told rightly whether a magnet has a net moment or is an antiferromagnet in 82 of 96, made strong magnets' net moments 14% too large on average, and gave moments to 13 of 22 that have no magnetic order. Its competing phases and elements may have used any of our builds. Put on one zero, their energies agreed within 0.13 meV per atom in nine of ten, but about one magnetic run in fifty ended in another state."}, "notes": ["The moments are spins alone, and a site's is that within a sphere whose radius is about 0.4 of its atom's shortest bond.", "A label such as Au2 counts that element's sites, in the structure's order.", "The values with spin–orbit coupling rest on a further run, with no atom moved and the spins started along c. All the others leave it out.", "Plain r²SCAN's moments in the antiferromagnetic metals that we tested were about right where the measured ones are large, but 1 to 2 μB too high where those are about 2 μB or less. Plain r²SCAN also gives moments, small or large, to many metals that have no magnetic order."], "caution": "Some of these results are doubtful; see the notes after them.", "values": {"magnetic_order": "antiferromagnetic", "kind_of_order_is_decided_in_this_method": false, "net_moment_μB_per_formula_unit": 0.0, "site_moments_μB": {"Mn": [4.14, -4.14], "Au2": [0.05, -0.05]}, "with_spin_orbit": {"sizes_of_spin_moments_μB": {"Mn": 4.14}}, "without_it_on_the_same_k_points": {"sizes_of_spin_moments_μB": {"Mn": 4.15}}, "list_of_orders": [{"order": "the ground state's order (spins opposed in none of the Mn–Mn pairs at 2.97 Å and all at 9.90 Å)", "energy_meV_per_magnetic_atom": -5.1}, {"order": "parallel spins", "energy_meV_per_magnetic_atom": 0}, {"order": "spins opposed in none of the Mn–Mn pairs at 2.97 Å and half at 9.90 Å", "energy_meV_per_magnetic_atom": 21}, {"order": "spins opposed in all of the Mn–Mn pairs at 2.97 Å and half at 9.90 Å", "energy_meV_per_magnetic_atom": 21}]}, "measured": ["Measured on Au4Mn (I4/m): saturation moment per atom 0.83 μB (macroscopic magnetization).", "Measured on Au4Mn (tetragonal Ni4Mo-type, I4/m): saturation moment per atom 0.82 μB (4 K, SQUID magnetometry).", "Measured on MnAu4 (Ni4Mo type, I4/m): saturation moment per atom 0.83 μB (0 K, ordered state)."], "structure": {"cell": {"a": 2.997, "c": 19.069}, "sites": [["Mn", "2a", 0, 0, 0], ["Au", "4e", 0, 0, 0.1985], ["Au", "4e", 0, 0, 0.4075]], "relaxed_in": "r²SCAN", "starting_structure": "a calculated one from the Alexandria database"}, "ground_state": {"method": "r²SCAN", "program": "dft", "energy_above_hull_meV_per_atom": 54}, "notes_on_the_results": {"notes": ["A second start reached a lower form with another magnetic state, so the kind of order isn't decided.", "By their coarse meshes of k-points, the list's energies can be several meV off.", "Started from a learned potential's guess instead, DFT relaxes the crystal into another form, with space group I4/mmm and 17.20 Å³ per atom, which is 38 meV per atom lower. That form is ferromagnetic, with moments of up to 4.22 μB within atomic spheres.", "The crystal lies 54 meV per atom above another structure of this formula, one from the Materials Project in space group I4/m.", "Spins are parallel out to 9.48 Å, and opposed in all of the Mn–Mn pairs at 9.77 Å and in all at 10.65 Å. The spins form alternating (001) layers, 9.5 Å apart.", "This is the lowest state found from seven collinear starts. The list's distances and energies, per Mn, are from rougher runs with fewer k-points, on the structure relaxed from parallel spins. With the two compared states relaxed and with the full k-points, this state lies 6.5 meV per Mn below parallel spins. The list leaves out further states, from +34 up."]}}